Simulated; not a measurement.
{"formula": "C11H18N6", "space_group": "P-1", "property": "spin–orbit splittings at the band edges", "method": {"name": "r²SCAN with spin–orbit coupling", "program": "dft", "known_error": "In our tests on 11 semiconductors with no atom heavier than tellurium, r²SCAN's split-off energies were typically 5% under the measured ones (in Carrier and Wei, arXiv:cond-mat/0403409), while its gaps are usually too narrow, and its spin splittings have had only one test against measurement (Sakano et al., arXiv:1205.3005)."}, "notes": ["The bands, and so the gap, were made self-consistent with spin–orbit coupling, with no atom moved.", "The crystal has an inversion, which with time reversal keeps every level twofold, so no band's spins are split.", "Coordinates of k are in the reciprocal axes of the conventional cell.", "The remaining notes are on the crystal's structure and ground state.", "In a crystal of molecules, the gap in r²SCAN+rVV10 was typically 35 to 45% narrower than by G₀W₀ in our tests."], "values": {"r²SCAN_gap_without_the_coupling_eV": 4.9, "r²SCAN_gap_with_the_coupling_eV": 4.9, "valence_top_at": "zone-boundary point k = (0, 0.5, 0)", "conduction_bottom_at": "near k = (−0.29, 0.17, 0.42)", "valence_spin_splitting_meV": 0, "valence_spin_splitting_coefficient_α_eV_Å": 0, "conduction_spin_splitting_meV": 0, "conduction_spin_splitting_coefficient_α_eV_Å": 0}, "structure": {"cell": {"a": 5.413, "b": 10.201, "c": 10.313, "alpha": 75.79, "beta": 82.88, "gamma": 84.04}, "sites": [["C", "2i", 0.0213, 0.3648, 0.1665], ["C", "2i", 0.0646, 0.8517, 0.8036], ["C", "2i", 0.1361, 0.0806, 0.8211], ["C", "2i", 0.1495, 0.2679, 0.2839], ["C", "2i", 0.2808, 0.7137, 0.9709], ["C", "2i", 0.291, 0.598, 0.3887], ["C", "2i", 0.3539, 0.8599, 0.9478], ["C", "2i", 0.3646, 0.8192, 0.4598], ["C", "2i", 0.4244, 0.0887, 0.6053], ["C", "2i", 0.4143, 0.2612, 0.7144], ["C", "2i", 0.4645, 0.5443, 0.2788], ["H", "2i", 0.0397, 0.8931, 0.2257], ["H", "2i", 0.0588, 0.5389, 0.8127], ["H", "2i", 0.0658, 0.2869, 0.3811], ["H", "2i", 0.1259, 0.1264, 0.907], ["H", "2i", 0.1499, 0.3849, 0.0734], ["H", "2i", 0.113, 0.6462, 0.3514], ["H", "2i", 0.142, 0.6881, 0.0589], ["H", "2i", 0.1859, 0.8675, 0.4249], ["H", "2i", 0.2521, 0.5193, 0.48], ["H", "2i", 0.27, 0.1029, 0.5421], ["H", "2i", 0.3491, 0.2804, 0.2764], ["H", "2i", 0.3474, 0.8929, 0.0413], ["H", "2i", 0.3603, 0.512, 0.2097], ["H", "2i", 0.3474, 0.7967, 0.5693], ["H", "2i", 0.4418, 0.6402, 0.9843], ["H", "2i", 0.4157, 0.5439, 0.6748], ["H", "2i", 0.4943, 0.9824, 0.6291], ["H", "2i", 0.4597, 0.1271, 0.1069], ["N", "2i", 0.1091, 0.1291, 0.2753], ["N", "2i", 0.1602, 0.9361, 0.8652], ["N", "2i", 0.1699, 0.7207, 0.8472], ["N", "2i", 0.346, 0.1334, 0.7294], ["N", "2i", 0.3845, 0.3423, 0.7942], ["N", "2i", 0.4458, 0.6989, 0.4086]], "relaxed_in": "r²SCAN+rVV10", "starting_structure": "a measured one from the Crystallography Open Database"}, "ground_state": {"method": "r²SCAN+rVV10", "program": "dft", "energy_above_hull_meV_per_atom": 191, "magnetic_order": "none"}, "notes_on_the_results": {"notes": ["Without the coupling, neither edge is a threefold level that lies clear of the other bands, so no split-off energy is given.", "The remaining notes are on the crystal's structure and ground state.", "Its volume ends 6% smaller than in the measured structure from which it began. The calculation leaves out thermal and zero-point expansion."]}, "run_times": {"this_property": ["r²SCAN single point, 2 runs (70 atoms): 5 s (20 k-points) and 13 s (80 k-points) on 16 vCPUs (AMD EPYC).", "r²SCAN single point with band energies, 2 runs (70 atoms, 20 k-points): 8 s (bands at 31 k-points) and 10 s (bands at 53 k-points) on 16 vCPUs (AMD EPYC).", "r²SCAN+SOC single point with band energies (70 atoms, 20 k-points, with a search for the band edges over many further k-points): 19 s on 16 vCPUs (AMD EPYC).", "Together these used 15 vCPU-minutes."]}}